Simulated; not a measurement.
{"formula": "RbK2GaI4", "space_group": "P2/m", "property": "orbital make-up of the electronic states", "method": {"name": "r²SCAN+rVV10, with Löwdin's projections of the states", "program": "our DFT code", "known_error": "In our tests on 61 crystals, our DFT code and VASP agreed within 0.05 eV on a centre and 1 point on a share nine times in ten, but another choice of orbitals often changes a share by 10 to 60% of itself, and typically moves a centre by 0.1 eV, or by 0.3 for an early metal's d and 0.7 for a metal's p."}, "notes": ["Our DFT code projects the states on free atoms' orbitals, made orthogonal by Löwdin's method, and our own script averages over energy, so counts and shares are approximate.", "A shell's centre is the mean energy of the middle 80% of its filled states, over all its element's atoms, and its marks are the means around their 10% and 90% points. Its count includes its share of the bonds, so a formally empty shell has one too.", "Energies are from the valence-band top, and states are counted down to −17 eV. A shell may have gaps between its marks, so its centre is a mean and needn't be a level. Weight in a distant band can pull a mark far out, and the centre too.", "The shares of the highest filled and the lowest empty state are means over any states that are degenerate with them. Those within 0.3 eV can differ, since a flatter band nearby can outweigh that state.", "The rest of the states lies in shells that aren't named, such as most elements' outer s, or in no orbital, as between the atoms. Most metals' empty p shells aren't projected on, so their neighbours' counts and shares take in part of that weight.", "These states are calculated without spin–orbit coupling, which would split I 5p and Rb 4p.", "The remaining notes are on the crystal's structure and ground state.", "The gap of a halide in r²SCAN+rVV10 is typically 25 to 35% too narrow, by our tests."], "structure": {"cell": {"a": 8.542, "b": 4.927, "c": 8.556, "beta": 109.36}, "sites": [["Rb", "1a", 0, 0, 0], ["K", "1e", 0.5, 0.5, 0], ["K", "1g", 0.5, 0, 0.5], ["Ga", "1f", 0, 0.5, 0.5], ["I", "2m", 0.2423, 0, 0.7342], ["I", "2n", 0.2517, 0.5, 0.265]], "relaxed_in": "r²SCAN+rVV10", "starting_structure": "a calculated one from the Alexandria database"}, "values": {"filled_shells": {"Rb 4p": {"electrons_per_atom": 6.0, "centre_eV": -9.86, "lower_mark_eV": -10.1, "upper_mark_eV": -9.8}, "K 3p": {"electrons_per_atom": 6.0, "centre_eV": -12.89, "lower_mark_eV": -13.1, "upper_mark_eV": -12.6}, "Ga 4s": {"electrons_per_atom": 2.0, "centre_eV": -3.11, "lower_mark_eV": -4.1, "upper_mark_eV": -0.1}, "Ga 4p": {"electrons_per_atom": 1.0, "centre_eV": null, "lower_mark_eV": null, "upper_mark_eV": -1.3}, "I 5p": {"electrons_per_atom": 5.6, "centre_eV": -1.2, "lower_mark_eV": -2.0, "upper_mark_eV": -0.6}}, "shares_within_0.3_eV_of_the_valence_band_top_percent": {"I 5p": 69, "Ga 4s": 28, "the rest": 3}, "shares_within_0.3_eV_of_the_conduction_band_bottom_percent": {"Ga 4p": 72, "I 5p": 6, "the rest": 23}, "shares_of_the_highest_filled_state_percent": {"I 5p": 70, "Ga 4s": 28, "the rest": 2}, "shares_of_the_lowest_empty_state_percent": {"Ga 4p": 67, "I 5p": 3, "the rest": 29}}, "ground_state": {"method": "r²SCAN+rVV10", "program": "our DFT code", "energy_above_hull_meV_per_atom": 72, "magnetic_order": "none"}, "repeats": [{"of": "the analysis of the shells", "report": ["Where the record gives no value, any figure that this repeat has for it isn't a value either.", "Our own script projected VASP's r²SCAN+rVV10 states of our DFT code's structure on free atoms' orbitals, made orthogonal by Löwdin's method, so counts and shares are approximate.", "Filled states per atom, of the shells that this analysis covers, with their centre, and in brackets their mean energies around the 10% and the 90% mark: Rb 4p, 6.0 electrons at −9.87 eV (−10.08 to −9.80); K 3p, 6.0 electrons at −12.92 eV (−13.13 to −12.68); Ga 4s, 2.0 electrons at −3.12 eV (−4.13 to −0.07); Ga 4p, 1.0 electrons at −2.52 eV (−10.91 to −1.25); I 5p, 5.6 electrons at −1.19 eV (−1.95 to −0.64).", "Energies are from the valence-band top, and states are counted down to −17 eV. A shell may have gaps between its marks, and a little weight in a distant band can pull either one far out.", "The highest energy at which Rb 4p holds most of the states is −9.75 eV, and the next band begins 5.55 eV above that. The highest energy at which K 3p holds most of the states is −12.65 eV, and the next band begins 1.05 eV above that."]}, {"of": "the analysis of the band edges", "report": ["Where the record gives no value, any figure that this repeat has for it isn't a value either.", "Our own script projected VASP's r²SCAN+rVV10 states of our DFT code's structure on free atoms' orbitals, made orthogonal by Löwdin's method, so counts and shares are approximate.", "States within 0.3 eV of the valence-band top: 69% I 5p, 28% Ga 4s and 3% in other orbitals. The highest filled state itself is 70% I 5p and 28% Ga 4s.", "States within 0.3 eV of the conduction-band bottom: 72% Ga 4p, 6% I 5p and 23% in other orbitals. The lowest empty state itself is 67% Ga 4p, 3% I 5p and 30% in other orbitals.", "The analysis covers only Ga 4s, Ga 4p and I 5p, so any other shell, such as the s of Rb and K, counts among the other orbitals, however large its part."]}], "notes_on_the_results": {"notes": ["Part of Ga 4p lies far down, among the s bands, which pull its lower mark down to −11.3 eV, and can pull its centre too, which comes out at −2.63 eV, so neither is given as a value.", "The highest energy at which Rb 4p holds most of the states is −9.74 eV, and the next band begins 5.55 eV above that. The highest energy at which K 3p holds most of the states is −12.64 eV, and the next band begins 1.05 eV above that."]}, "run_times": {"this_property": ["Our DFT code, r²SCAN+rVV10 single point with density of states (8 atoms, 45 k-points, 539-point k-mesh for the density of states): 34 s on 16 vCPUs (Intel Xeon)."]}}